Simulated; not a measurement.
{"formula": "Sc2B3C2", "space_group": "Cmmm", "property": "electric field gradients and quadrupole couplings", "method": {"name": "r²SCAN", "program": "dft", "known_error": "In our tests on 74 crystals, 83 quadrupole couplings of various elements lay typically 10% from the measured ones, and within 25% four times in five, though small ones can be far off."}, "notes": ["The gradients are for atoms at rest. Vzz is the tensor's principal value of largest size. A coupling is the size of eQVzz/h, for the isotope's tabulated quadrupole moment Q (Stone, IAEA, INDC(NDS)-0833, 2021). A site's number counts its element's sites in the structure's order."], "caution": "Some of these results are doubtful; see the notes after them.", "structure": {"cell": {"a": 3.204, "b": 13.543, "c": 3.347}, "sites": [["Sc", "4i", 0, 0.1402, 0], ["B", "2c", 0.5, 0, 0.5], ["B", "4j", 0, 0.2819, 0.5], ["C", "4j", 0, 0.3949, 0.5]], "relaxed_in": "r²SCAN", "starting_structure": "a calculated one, made by putting other elements into a structure from the Materials Project or the Crystallography Open Database and relaxing it with the learned potential PET-OMat"}, "values": {"sites": {"Sc": {"Vzz_1e21_V_per_m2": 3.0, "asymmetry": 0.01, "isotope": "45Sc", "quadrupole_coupling_size_MHz": 16.0, "highest_NQR_line_MHz": 3.42}, "B1": {"Vzz_1e21_V_per_m2": -2.81, "asymmetry": 0.0, "Vzz_axis": "along b (towards a neighbouring C)", "isotope": "11B", "quadrupole_coupling_size_MHz": 2.76, "highest_NQR_line_MHz": 1.38}, "B2": {"Vzz_1e21_V_per_m2": 0.51, "asymmetry": 0.8, "Vzz_axis": "along c", "isotope": "11B", "quadrupole_coupling_size_MHz": 0.505, "highest_NQR_line_MHz": 0.278}, "C": {"Vzz_1e21_V_per_m2": -0.85, "asymmetry": 0.76}}}, "ground_state": {"method": "r²SCAN", "program": "dft", "energy_above_hull_meV_per_atom": 44, "magnetic_order": "none"}, "notes_on_the_results": {"notes": ["By Löwdin's projections, B1's p orbital along the axis of Vzz holds 0.93 electrons, and the two across it 0.73 each on average; B2's p orbital along the axis of Vzz holds 0.90 electrons, and the two across it 0.85 each on average. These counts move charge from anions to cations, so they compare only between sites with like neighbours, and to about 0.03 electron. In our tests an imbalance of under 0.2 electron followed the gradient poorly.", "At Sc and C, a coarser mesh of k-points may change the gradient by up to a quarter, or by 0.04 × 10²¹ V/m² where it is small."]}, "run_times": {"this_property": ["r²SCAN single point with electric field gradients, 2 runs (7 atoms): 8 s (2,560 k-points) and 13 s (5,400 k-points) on 16 vCPUs (AMD EPYC).", "r²SCAN single point (7 atoms, 1,200 k-points): 14 s on 4 vCPUs (Intel Xeon).", "Together these used 6.5 vCPU-minutes."]}}